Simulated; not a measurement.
{"formula": "La6RuAu2", "space_group": "P2_1/c", "property": "Bader charges", "method": {"name": "r²SCAN, with Bader's analysis of the density", "program": "our DFT code", "known_error": "In our tests on over 100 crystals, our DFT code's and VASP's mean charges of an element differed by 0.01 e in the median, and by about 0.3 e at most, in perchlorates, where our DFT code's match a calculation with all the electrons."}, "notes": ["Sites are numbered by element in the order of the structure's list, and are given only where an element's atoms differ by 0.05 e or more.", "A Bader charge is not an oxidation state: in a salt it's usually smaller, and in an alloy it also counts how the atoms share the space.", "Our own script averages the atoms' charges, and gives any maximum of the density on a bond between two like atoms of a non-metal or metalloid to those atoms.", "Electrons between the atoms, as in an electride, count as an atom's unless the density has a maximum there.", "The values leave out spin–orbit coupling."], "structure": {"cell": {"a": 7.154, "b": 7.592, "c": 12.45, "beta": 120.77}, "sites": [["La", "4e", 0.1103, 0.0356, 0.2501], ["La", "4e", 0.248, 0.6892, 0.0699], ["La", "4e", 0.3682, 0.1931, 0.0606], ["Ru", "2a", 0, 0, 0], ["Au", "4e", 0.3201, 0.099, 0.7707]], "relaxed_in": "r²SCAN", "starting_structure": "a calculated one from the Alexandria database"}, "values": {"mean_charges_e": {"La": 0.95, "Ru": -1.8, "Au": -1.96}, "charges_of_unlike_sites_e": {"La1": 0.95, "La2": 0.91, "La3": 1.01}, "mean_basin_volumes_Å3": {"La": 30.7, "Ru": 29.2, "Au": 38.6}}, "ground_state": {"method": "r²SCAN", "program": "our DFT code", "energy_above_hull_meV_per_atom": 41, "magnetic_order": "none"}, "run_times": {"this_property": ["Our DFT code, r²SCAN single point with Bader charges (18 atoms, 168 k-points): 31 s on 16 vCPUs (AMD EPYC)."]}}